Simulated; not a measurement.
{"formula": "Pd2Ag2Ga7", "space_group": "C2/m", "property": "electric field gradients and quadrupole couplings", "method": {"name": "r²SCAN", "program": "dft", "known_error": "In our tests on 74 crystals, 83 quadrupole couplings of various elements lay typically 10% from the measured ones, and within 25% four times in five, though small ones can be far off."}, "notes": ["The gradients are for atoms at rest. Vzz is the tensor's principal value of largest size. A coupling is the size of eQVzz/h, for the isotope's tabulated quadrupole moment Q (Stone, IAEA, INDC(NDS)-0833, 2021). A site's number counts its element's sites in the structure's order."], "caution": "Some of these results are doubtful; see the notes after them.", "values": {"sites": {"Pd": {"Vzz_1e21_V_per_m2": null}, "Ag": {"Vzz_1e21_V_per_m2": 3.79, "asymmetry": 0.53}, "Ga1": {"Vzz_1e21_V_per_m2": -8.1, "asymmetry": 0.49, "Vzz_axis": "towards a neighbouring Pd", "isotope": "69Ga", "quadrupole_coupling_size_MHz": 33.5, "highest_NQR_line_MHz": 17.4}, "Ga2": {"Vzz_1e21_V_per_m2": -2.84, "asymmetry": 0.65, "Vzz_axis": "along a", "isotope": "69Ga", "quadrupole_coupling_size_MHz": 11.8, "highest_NQR_line_MHz": 6.28}, "Ga3": {"Vzz_1e21_V_per_m2": -7.77, "asymmetry": 0.16, "Vzz_axis": "towards a neighbouring Pd", "isotope": "69Ga", "quadrupole_coupling_size_MHz": 32.1, "highest_NQR_line_MHz": 16.1}}}, "structure": {"cell": {"a": 6.291, "b": 7.749, "c": 7.674, "beta": 104.14}, "sites": [["Pd", "4i", 0.398, 0, 0.6529], ["Ag", "4g", 0, 0.3096, 0], ["Ga", "2c", 0, 0, 0.5], ["Ga", "4i", 0.1198, 0, 0.8718], ["Ga", "8j", 0.2349, 0.312, 0.6785]], "relaxed_in": "r²SCAN", "starting_structure": "a calculated one from the Alexandria database"}, "ground_state": {"method": "r²SCAN", "program": "dft", "energy_above_hull_meV_per_atom": 85, "magnetic_order": "none"}, "notes_on_the_results": {"notes": ["In 10²¹ V/m², Vzz comes out as +0.36 (asymmetry 0.85) at Pd. That isn't given as a value, since it changes much with the k-points.", "By Löwdin's projections, Ga1's p orbital along the axis of Vzz holds 0.79 electrons, and the two across it 0.64 each on average; Ga2's p orbital along the axis of Vzz holds 0.78 electrons, and the two across it 0.70 each on average; Ga3's p orbital along the axis of Vzz holds 0.79 electrons, and the two across it 0.61 each on average. These counts move charge from anions to cations, so they compare only between sites with like neighbours, and to about 0.03 electron. In our tests an imbalance of under 0.2 electron followed the gradient poorly.", "At Ag, a coarser mesh of k-points may change the gradient by up to a quarter, or by 0.04 × 10²¹ V/m² where it is small.", "Where the asymmetry is near 1, Vzz's sign and axis say little."]}, "run_times": {"this_property": ["r²SCAN single point with electric field gradients, 2 runs (11 atoms): 14 s (480 k-points) and 24 s (1,152 k-points) on 16 vCPUs.", "r²SCAN single point (11 atoms, 480 k-points): 11 s on 16 vCPUs (AMD EPYC).", "Together these used 13 vCPU-minutes."]}}